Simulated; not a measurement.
{"formula": "SnO", "space_group": "Pmn2_1", "property": "point defect", "of": {"defect": "In on Sn's site"}, "method": {"name": "r²SCAN+rVV10 supercell at one k-point, searched from several starting structures in PBEsol, corrected for its size, and set against HSE06's band edges", "program": "VASP 6.6.1, with our DFT code for the band edges and the permittivity, and pydefect 0.10.1 for the correction", "known_error": "Twenty donors' levels were 0.15 eV from measured ones on average, but the seven deeper than 0.1 eV were 0.4 off and the worst 1.4, and localised holes were up to 0.8 eV too deep; formation energies were 0.5 eV off for Schottky and Frenkel pairs, nearly all in halides, and a like calculation of neutral oxygen vacancies was 0.8 eV off."}, "notes": ["Charges from +1 to −1 were calculated, in a supercell of 48 atoms whose images lie 9.9 Å apart. There, at one mean-value k-point, away from Γ, VASP relaxed nine defect structures with PBEsol, and then, with r²SCAN+rVV10, the best at each charge that the defect held. A relaxation stops, often at its first step in the second functional, once it is predicted to gain under 4 meV more in the first or 8 meV in the second, and that gain is counted. One that runs out of steps may have up to 50 meV left. The size correction (after Kumagai and Oba) uses a static permittivity of 9.5 to 13.9 by axis.", "Only the nearest neighbours are listed, so longer bonds may be left out.", "The remaining notes are on the crystal's structure and ground state.", "A real form can lie above another if it is made at high pressure or temperature. DFT can also misrank two forms, as r²SCAN puts rutile above anatase, and hcp Co above bcc.", "The gap in r²SCAN+rVV10 is typically 20 to 30% too narrow, by our tests."], "caution": "Some of these results are doubtful; see the notes after them.", "structure": {"cell": {"a": 3.303, "b": 5.757, "c": 4.001}, "sites": [["Sn", "2a", 0, 0.2295, 0], ["O", "2a", 0, 0.8936, 0.2156]], "relaxed_in": "r²SCAN+rVV10", "starting_structure": "a calculated one from the Materials Project"}, "values": {"host_band_gap_eV": 2.08, "stable_charges": [0, -1], "further_charges_may_be_stable": true, "transition_levels": [{"charges": "0/-1", "above_valence_band_eV": 0.92, "below_conduction_band_eV": 1.16}], "formation_energy_with_fermi_level_at_valence_band_top_eV": {"0": 1.03, "-1": 1.95}, "formation_energy_with_fermi_level_in_mid_gap_eV": 0.91, "growth_for_these_energies": {"favours_the_defect": "most", "chemical_potentials_from_elements_at_0_K_eV": {"In": -0.38, "Sn": 0.0}, "in_equilibrium_with": ["the phases into which the crystal would decompose, in its place", "elemental Sn", "solid SnO₂ from the Materials Project", "solid In₂O₃ from the Materials Project"]}, "unpaired_electrons": {"0": 1, "-1": 0}}, "ground_state": {"method": "r²SCAN+rVV10", "program": "our DFT code", "energy_above_hull_meV_per_atom": 130, "magnetic_order": "none"}, "notes_on_the_results": {"notes": ["Aligned by the mean electrostatic potential, HSE06's valence-band top lies 0.27 eV below r²SCAN+rVV10's, and its conduction-band bottom 0.16 eV above r²SCAN+rVV10's, whose gap is 1.65 eV with the supercell's settings. These values leave out spin–orbit coupling, which narrows the ground state's gap by 0.08 eV. Unless it is said below, a deep level stays put while those edges move, so its depth changes by that edge's shift.", "At the level (0/−1) the hole is localised on a single In (one with 3 O neighbours), though it is at the point of spreading. Its energy is taken from the orbital that it empties, in the distorted cell with that orbital filled, since r²SCAN would spread it out, and moves with the valence-band top from r²SCAN to HSE06. In our tests holes that spread this far over their neighbours came out 0.2 to 0.3 eV too deep in a cell of the usual size.", "At a charge of −1, it has 3 O at 2.31 Å, where Sn had 3 O at 2.12 Å. At a charge of +1, it has 3 O at 2.10 to 2.15 Å, where Sn had 3 O at 2.12 Å, and lies 0.7 Å off the site. At a charge of 0 the defect has the localised hole. 41% of its orbital is on one In, with 20% in all on three O nearby. The In's 3 bonds to O, of 2.31 Å, shorten by 0.15 Å. The In moves 0.24 Å relative to those neighbours.", "These energies put the crystal 130 meV per atom above its competing phases of other formulas, so it is taken as level with them, which narrows the chemical potentials' range or fixes them.", "The following capture's numbers are only for information, and aren't settled, since the carrier is loosely trapped, and in GaN such a one's emission came out 0.8 eV too low. At a charge of 0 the defect can capture an electron from the conduction-band bottom, which frees 1.16 eV. The atoms then move, by 2.8 amu^½ Å in mass-weighted distance, and give 0.41 eV to phonons, so the emission peaks at 0.75 eV. Of that relaxation, 0.14 eV is the correction for the cell's size, mostly for the ions' polarisation beyond it. The motion and its forces are only those within the cell. By the forces that set off that motion, the phonons' mean energy is 46 meV, and so the Huang–Rhys factor is 8.9. That makes the band 0.32 eV wide at half its height in the cold, and 0.38 eV at 300 K. The two states' parabolas cross 0.34 eV up, which is the classical barrier to capture without light. Any error in HSE06's gap passes into these energies.", "The energy at a charge of +1 turns on whether one of its orbitals shifts with a band edge from r²SCAN to HSE06, so neither that nor its levels are settled. Whether a charge more positive than 0 is stable isn't known, since that turns on an energy that this method can't give.", "These numbers aren't settled, and are only for information. With the Fermi level at the valence-band top, the formation energy came out at 0.91 eV at a charge of +1. Counted from the valence-band top, the runs put the level (+1/0) at 0.12 eV.", "O₂ is taken as no richer than at 1000 K and 1 bar, and all else is at 0 K. With the Fermi level less than 0.13 eV below the conduction-band bottom its energy is below zero, so it would form until it had pushed the Fermi level back. No growth is in equilibrium with so unstable a crystal. Its own atoms' chemical potentials are on average 0.13 eV higher than those that are used, and one element's may be many times that, which would shift the formation energies, but not the levels.", "The remaining notes are on the crystal's structure and ground state.", "Another structure of this formula, a measured one (COD 1100021) in space group P4/nmm, lies 91 meV per atom below the crystal."]}, "run_times": {"this_property": ["Our DFT code, r²SCAN single point, 2 runs (4 atoms): 3 s (120 k-points) and 7 s (490 k-points) on 4 vCPUs (Intel Xeon 6975P-C).", "Our DFT code, r²SCAN single point with band energies, 3 runs (4 atoms, 120 k-points): from 3 s (bands at 20 k-points) to 8 s (bands at 151 k-points) on 4 vCPUs, summing to 15 s.", "Our DFT code, HSE06 single point with band energies (4 atoms, 120 k-points, bands at 5 k-points): 32 s on 16 vCPUs (AMD EPYC).", "Our DFT code, r²SCAN single point with band energies (4 atoms, 315 k-points, bands at 4 k-points): 5 s on 4 vCPUs (AMD EPYC).", "Our DFT code, r²SCAN DFPT Γ-point phonons, permittivity and Born charges with their ground state (4 atoms, 180 k-points, further k-points of its own for the field's response): 30 s on 4 vCPUs (Intel Xeon 6975P-C).", "pydefect, finite-size charge corrections, 14 runs: 2 to 4 s each on 4 vCPUs (Intel Xeon), summing to 38 s.", "Its runs, timed or not, include those on the perfect crystal, and any on an element, but not those behind its hull of competing phases."]}}